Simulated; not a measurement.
{"material": "amorphous SiO₂/largely crystalline HfO₂ with an oxide layer of 75% Te and 25% Sr", "family": "dipole layers between amorphous silica and largely crystalline hafnia", "design": {"dopant": "Sr", "codopant": "Te", "share": 75}, "added_cations_1e14_per_cm2": {"Sr": 1.81, "Te": 5.44}, "method": "Learned potentials made this structure. NEP89 quenched the two films, and PET-MAD relaxed them, and then, with every mass set to 25 u, melted the middle of the stack at 5000 K, held it at 3200 K for 4.5 ps, cooled it to 1400 K in 9 ps and then to 100 K, and relaxed it. r²SCAN at 500 eV (PAW, Γ point, dipole correction) then relaxed it for up to 12 steps, towards 0.12 eV/Å. Atoms tagged 0 stayed where the potentials put them, and those tagged 2 moved as one body. The undoped stacks' and crystalline oxides' values were calculated beforehand in the DFT code, with the same PAW files. A threshold shift is the vacuum step of a blank, which is the same stack with a layer of HfO₂, less this stack's.", "check_against_measurements": "This method missed its check: for six elements, differences between mean shifts were 0.32 V off, where 0.25 was allowed and predicting no change gives 0.44. That supports a large change's direction, and not its size. The other quantities are unchecked. Measured with Sr alone, in other stacks: the most negative of five caps of unknown dose (Kirsch et al., Applied Physics Letters, 2008), whose shifts were 0.25 to 0.6 V in size (Sivasubramani et al., VLSI Symposium 2007). No measured shift was compared for Te.", "limits": "There is no silicon channel, gate metal or fixed charge, and the layer was put at the interface by hand. The potentials have no explicit long-range electrostatics. PET-MAD's energies favour large dipoles more than r²SCAN's do, so it probably exaggerates differences between layers. The slab's free faces can set its gap. The melt's height is fixed by an assumed volume for each oxide, which the added thickness mostly repeats.", "note": "This is one small glass. Its step scatters from glass to glass by 0.6 to 1.2 V, depending on the layer, so only the mean of many is a prediction. A state's shares are as the DFT code divides it among the atoms, and another division would give other shares.", "zero_of_the_shifts": "The blank only adds HfO₂ to HfO₂, which should shift nothing, yet its vacuum step lies 0.26 ± 0.05 V from that of the stack with no layer, for an unknown cause. So the zero of these shifts is unsure by about that much, and those from the blank were mostly more negative than the measured ones.", "threshold_shift_of_all_cells_V": {"mean": -0.873, "standard_error": 0.079, "cells": 127, "mean_from_the_stack_with_no_layer": -0.61}, "r2SCAN": {"vacuum_step_hafnia_less_silica_eV": 0.181, "slab_gap_eV": 3.19, "highest_filled_state_shares": {"O": 0.95, "Si": 0.0, "Hf": 0.04, "Te": 0.01, "Sr": 0.0}, "lowest_empty_state_shares": {"O": 0.49, "Si": 0.01, "Hf": 0.02, "Te": 0.46, "Sr": 0.02}, "threshold_shift_V": -1.476, "largest_force_left_eV_per_angstrom": 0.095, "dopants": {"Sr": {"effective_coordination_number": 4.38, "oxygen_bond_angstrom": 2.474, "share_of_its_oxygens_on_Si": 1.0, "share_of_its_oxygens_on_Hf": 0.0}, "Te": {"effective_coordination_number": 3.24, "oxygen_bond_angstrom": 1.927, "share_of_its_oxygens_on_Si": 0.24, "share_of_its_oxygens_on_Hf": 0.59}}, "Si_O_Si_bridges": 43, "oxygens_on_one_Si": 10, "O_O_bonds": 0}, "structure_from_the_learned_potentials": {"cell_angstrom": [10.5, 10.5, 30.0], "elements": "O O Si O O O O Si O O O Si O O O Si O Si Si O O O O O O O Si O Si Si O O O Si O O Si O Si O Si O O O O Si O O Si O Si O O O O Si O O Si O O Si Si O O Si Si O Si Si O O O O Hf O O O O O O O O O Hf Hf O Hf Hf O O Hf O Hf O O O Hf O Hf Hf O O O O O O Hf Hf O O O Hf Hf O O Hf O Hf O O Hf O O O Hf O O O O Hf Hf O Hf O O O Hf O O O O Hf Hf O O O O O O O Te Sr Sr O Te Te O Te O O O O O Te Te", "tags": "1000100110000110010010110010011010101111100110011111001110000100111100112212111222122212111221121121212122212211121212112222122111122211211121211111111111111111111111", "positions_angstrom": [[6.836, 9.922, 9.335], [10.329, 9.98, 5.551], [3.38, 1.358, 6.254], [6.757, 5.049, 8.448], [0.863, 9.683, 10.031], [6.169, 8.656, 5.75], [4.841, 9.188, 7.933], [5.731, 7.954, 15.982], [4.854, 7.132, 12.34], [3.032, 5.545, 5.325], [8.821, 7.913, 5.626], [7.364, 7.682, 6.294], [7.902, 3.769, 6.479], [6.954, 7.571, 10.488], [1.882, 2.264, 12.757], [0.332, 0.782, 6.369], [10.494, 8.426, 7.659], [4.057, 2.14, 9.274], [10.331, 9.633, 8.748], [9.469, 2.91, 8.475], [10.417, 5.869, 12.62], [4.723, 3.605, 9.075], [4.813, 6.155, 9.92], [4.993, 0.919, 9.734], [10.488, 4.592, 6.77], [1.016, 7.548, 5.36], [10.197, 3.595, 9.739], [3.54, 8.05, 5.988], [9.413, 3.357, 6.914], [5.336, 7.429, 10.87], [8.532, 6.004, 16.458], [0.295, 0.471, 7.972], [0.303, 2.407, 10.622], [10.304, 8.426, 6.029], [5.894, 8.953, 14.74], [1.853, 0.997, 5.933], [0.836, 9.839, 11.631], [2.158, 6.853, 13.615], [3.022, 1.364, 11.948], [5.167, 1.683, 15.074], [0.34, 2.11, 12.212], [9.912, 2.078, 6.047], [6.963, 6.157, 5.99], [9.242, 4.463, 10.711], [0.879, 4.609, 9.252], [3.625, 4.202, 6.092], [1.872, 6.428, 7.491], [4.089, 7.885, 16.306], [7.608, 8.523, 9.334], [4.661, 8.867, 10.444], [5.67, 4.795, 9.623], [10.413, 0.541, 12.281], [3.558, 1.579, 7.861], [3.666, 2.724, 5.402], [3.012, 2.189, 10.518], [5.24, 9.894, 9.328], [2.38, 10.327, 11.966], [4.324, 0.111, 5.787], [2.386, 6.914, 6.007], [5.187, 4.408, 6.459], [7.48, 7.823, 7.893], [0.618, 7.154, 13.363], [4.714, 9.126, 6.331], [2.556, 3.998, 7.315], [0.471, 8.488, 12.428], [9.4, 4.659, 12.316], [6.586, 4.006, 12.627], [6.19, 4.309, 11.072], [6.7, 4.818, 6.836], [1.29, 4.928, 7.727], [9.665, 0.834, 17.02], [9.071, 9.108, 9.61], [6.382, 5.732, 24.61], [1.132, 8.486, 22.85], [2.966, 3.433, 19.154], [1.124, 5.759, 22.658], [7.003, 2.439, 12.764], [9.97, 1.862, 20.704], [10.227, 3.508, 17.077], [4.636, 8.488, 22.838], [4.634, 0.513, 22.653], [6.382, 0.482, 24.606], [10.101, 7.112, 20.542], [2.88, 5.734, 24.604], [9.885, 9.606, 23.147], [8.13, 1.769, 24.243], [2.895, 4.587, 21.045], [8.131, 7.018, 24.24], [1.19, 0.575, 20.497], [2.936, 9.995, 21.051], [2.906, 2.693, 17.156], [4.632, 1.771, 24.236], [4.631, 3.237, 22.847], [4.587, 0.737, 20.538], [3.261, 10.319, 16.6], [9.882, 8.171, 24.675], [2.846, 1.924, 20.481], [8.138, 0.837, 20.528], [6.38, 8.174, 24.662], [4.485, 6.154, 20.508], [4.632, 7.023, 24.231], [8.2, 9.963, 18.976], [6.38, 2.923, 24.671], [6.02, 6.364, 15.62], [1.128, 3.234, 22.847], [9.879, 5.729, 24.61], [8.138, 8.483, 22.85], [9.845, 8.679, 19.297], [9.877, 4.353, 23.14], [9.878, 2.921, 24.668], [6.474, 4.602, 20.986], [8.211, 4.712, 19.045], [8.146, 6.023, 20.542], [2.878, 4.354, 23.14], [9.837, 9.839, 21.022], [2.885, 8.173, 24.661], [4.54, 1.302, 16.982], [9.885, 0.481, 24.619], [9.829, 3.388, 19.311], [4.696, 7.583, 18.906], [2.879, 2.922, 24.667], [2.885, 9.606, 23.136], [8.137, 0.507, 22.662], [4.633, 5.758, 22.654], [1.205, 4.603, 19.039], [1.13, 1.77, 24.239], [2.886, 0.482, 24.604], [0.979, 1.969, 18.723], [6.562, 0.864, 17.232], [6.332, 9.874, 20.908], [6.45, 3.449, 19.32], [6.382, 4.354, 23.141], [8.128, 3.23, 22.847], [1.129, 7.02, 24.239], [6.341, 1.896, 20.762], [8.129, 2.26, 19.051], [8.129, 5.757, 22.658], [1.214, 5.882, 20.615], [4.602, 10.116, 18.716], [6.324, 7.102, 20.746], [1.127, 0.511, 22.658], [7.899, 1.053, 14.873], [6.388, 9.606, 23.136], [6.484, 8.56, 19.293], [2.71, 7.097, 20.422], [9.862, 4.588, 21.011], [9.986, 3.26, 12.96], [6.545, 8.498, 17.232], [4.567, 4.704, 19.118], [8.143, 7.456, 19.098], [6.3, 3.971, 17.185], [7.056, 4.798, 15.736], [3.718, 8.819, 13.742], [3.524, 5.163, 12.64], [0.086, 7.619, 17.559], [8.027, 10.465, 16.505], [6.26, 0.926, 13.733], [7.94, 4.909, 12.926], [3.354, 8.762, 17.934], [5.47, 4.398, 13.674], [4.42, 1.231, 12.627], [4.778, 2.18, 18.849], [1.011, 9.765, 19.021], [10.293, 7.397, 14.77], [0.802, 1.981, 16.81], [10.405, 6.237, 16.356]]}, "structure_after_r2SCAN": {"cell_angstrom": [10.5, 10.5, 30.0], "elements": "O O Si O O O O Si O O O Si O O O Si O Si Si O O O O O O O Si O Si Si O O O Si O O Si O Si O Si O O O O Si O O Si O Si O O O O Si O O Si O O Si Si O O Si Si O Si Si O O O O Hf O O O O O O O O O Hf Hf O Hf Hf O O Hf O Hf O O O Hf O Hf Hf O O O O O O Hf Hf O O O Hf Hf O O Hf O Hf O O Hf O O O Hf O O O O Hf Hf O Hf O O O Hf O O O O Hf Hf O O O O O O O Te Sr Sr O Te Te O Te O O O O O Te Te", "tags": "1000100110000110010010110010011010101111100110011111001110000100111100112212111222122212111221121121212122212211121212112222122111122211211121211111111111111111111111", "positions_angstrom": [[6.881, 9.907, 9.299], [10.329, 9.98, 5.551], [3.38, 1.358, 6.254], [6.757, 5.049, 8.448], [0.899, 9.695, 9.986], [6.169, 8.656, 5.75], [4.841, 9.188, 7.933], [6.072, 8.164, 15.919], [4.922, 7.162, 12.36], [3.032, 5.545, 5.325], [8.821, 7.913, 5.626], [7.364, 7.682, 6.294], [7.902, 3.769, 6.479], [6.986, 7.563, 10.494], [1.933, 2.194, 12.767], [0.332, 0.782, 6.369], [10.494, 8.426, 7.659], [4.09, 2.124, 9.279], [10.331, 9.633, 8.748], [9.469, 2.91, 8.475], [10.62, 5.825, 12.613], [4.723, 3.605, 9.075], [4.84, 6.176, 9.912], [5.093, 0.937, 9.667], [10.488, 4.592, 6.77], [1.016, 7.548, 5.36], [10.232, 3.576, 9.734], [3.54, 8.05, 5.988], [9.413, 3.357, 6.914], [5.37, 7.429, 10.876], [8.826, 6.182, 16.52], [0.295, 0.471, 7.972], [0.371, 2.4, 10.604], [10.304, 8.426, 6.029], [6.167, 9.13, 14.64], [1.853, 0.997, 5.933], [0.848, 9.825, 11.591], [2.238, 7.047, 13.652], [3.082, 1.273, 11.995], [5.541, 1.756, 15.01], [0.4, 2.09, 12.197], [9.912, 2.078, 6.047], [6.963, 6.157, 5.99], [9.309, 4.474, 10.7], [0.904, 4.594, 9.24], [3.625, 4.202, 6.092], [1.872, 6.428, 7.491], [4.447, 8.075, 16.299], [7.637, 8.502, 9.343], [4.715, 8.876, 10.442], [5.673, 4.798, 9.638], [10.43, 0.53, 12.237], [3.558, 1.579, 7.861], [3.666, 2.724, 5.402], [3.098, 2.097, 10.559], [5.288, 9.893, 9.318], [2.383, 10.261, 11.961], [4.324, 0.111, 5.787], [2.386, 6.914, 6.007], [5.187, 4.408, 6.459], [7.48, 7.823, 7.893], [0.695, 7.207, 13.303], [4.714, 9.126, 6.331], [2.556, 3.998, 7.315], [0.429, 8.446, 12.294], [9.528, 4.68, 12.297], [6.722, 4.077, 12.624], [6.229, 4.347, 11.081], [6.7, 4.818, 6.836], [1.29, 4.928, 7.727], [10.106, 1.114, 16.753], [9.101, 9.079, 9.627], [6.855, 6.003, 24.557], [1.605, 8.757, 22.797], [3.45, 3.695, 19.087], [1.597, 6.029, 22.605], [7.168, 2.522, 12.704], [10.439, 2.131, 20.653], [10.678, 3.774, 16.995], [5.109, 8.759, 22.785], [5.108, 0.784, 22.6], [6.856, 0.753, 24.553], [10.591, 7.358, 20.429], [3.353, 6.004, 24.551], [10.358, 9.877, 23.094], [8.604, 2.04, 24.19], [3.374, 4.834, 20.982], [8.604, 7.289, 24.187], [1.65, 0.828, 20.437], [3.407, 10.259, 20.982], [3.389, 2.916, 17.1], [5.105, 2.042, 24.184], [5.104, 3.507, 22.794], [5.047, 0.998, 20.493], [3.695, 10.521, 16.59], [10.355, 8.442, 24.622], [3.288, 2.178, 20.394], [8.603, 1.099, 20.473], [6.853, 8.444, 24.609], [4.954, 6.399, 20.468], [5.105, 7.294, 24.178], [8.665, 10.241, 18.866], [6.853, 3.194, 24.618], [6.369, 6.572, 15.569], [1.601, 3.505, 22.794], [10.352, 6.0, 24.557], [8.611, 8.754, 22.796], [10.296, 8.94, 19.236], [10.35, 4.624, 23.087], [10.352, 3.192, 24.614], [6.938, 4.874, 20.929], [8.673, 4.964, 19.002], [8.608, 6.284, 20.49], [3.352, 4.625, 23.087], [10.281, 10.1, 20.951], [3.358, 8.443, 24.608], [4.981, 1.508, 16.958], [10.358, 0.751, 24.566], [10.29, 3.645, 19.264], [5.144, 7.83, 18.851], [3.353, 3.193, 24.614], [3.358, 9.876, 23.083], [8.611, 0.778, 22.609], [5.106, 6.029, 22.601], [1.678, 4.835, 18.98], [1.603, 2.04, 24.186], [3.36, 0.752, 24.551], [1.385, 2.187, 18.625], [7.026, 1.115, 17.163], [6.807, 10.144, 20.83], [6.916, 3.697, 19.281], [6.855, 4.625, 23.088], [8.602, 3.5, 22.794], [1.602, 7.291, 24.186], [6.817, 2.168, 20.722], [8.601, 2.506, 18.988], [8.602, 6.028, 22.605], [1.689, 6.118, 20.57], [5.048, 10.352, 18.662], [6.781, 7.373, 20.69], [1.601, 0.782, 22.605], [8.228, 1.05, 14.733], [6.862, 9.876, 23.083], [6.92, 8.812, 19.233], [3.177, 7.34, 20.368], [10.337, 4.853, 20.951], [10.072, 3.265, 12.932], [6.917, 8.749, 17.137], [5.044, 4.956, 19.063], [8.587, 7.728, 19.053], [6.704, 4.166, 17.133], [7.422, 5.021, 15.696], [3.914, 9.005, 13.759], [3.645, 5.254, 12.953], [0.351, 7.971, 17.377], [8.465, 10.653, 16.499], [6.592, 0.943, 13.696], [8.07, 5.011, 12.867], [3.778, 8.993, 17.931], [5.675, 4.473, 13.739], [4.433, 1.016, 12.731], [5.248, 2.417, 18.813], [1.458, 10.021, 18.954], [10.318, 7.466, 14.67], [1.238, 2.25, 16.731], [10.666, 6.492, 16.312]]}, "run_times": ["melt and quench of 2 cells with the learned potential PET-MAD, 64 runs (166 atoms): 2,461 to 4,590 s each on 4 vCPUs (AMD EPYC, Intel Xeon).", "r²SCAN relaxation, 128 runs (166 atoms): 135 to 1,340 s each on 16 vCPUs (AMD EPYC, Intel Xeon).", "HSE06 single point, 3 runs (166 atoms): 553 to 999 s each on 16 vCPUs (AMD EPYC, Intel Xeon)."]}